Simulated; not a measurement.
{"formula": "Yb3Ni13B2", "space_group": "P6/mmm", "property": "electric field gradients and quadrupole couplings", "method": {"name": "r²SCAN", "program": "our DFT code", "known_error": "In our tests on 74 crystals, none a known magnet or with a U, 83 quadrupole couplings lay typically 10% from the measured ones, but small ones can be far off, and in four salts with nearly degenerate d orbitals Fe's Mössbauer splittings were mostly 1.6 to 3 times too large."}, "notes": ["The gradients are for atoms at rest. Vzz is the tensor's principal value of largest size. A coupling is the size of eQVzz/h, for the isotope's tabulated quadrupole moment Q (Stone, IAEA, INDC(NDS)-0833, 2021). A site's number counts its element's sites in the structure's order.", "Spin–orbit coupling is left out, which can move the gradients at and beside Yb. In our tests it moved some heavy elements' by next to nothing, and Bi's in Bi₂Se₃ by over half.", "The gradients are those of the magnetic state, whose order, uneven filling of the orbitals or slight distortion can give a site a gradient or an asymmetry that the structure's symmetry forbids. Where it makes a site's atoms differ, the largest is given. An NQR line leaves out the hyperfine field of that order, which would split it.", "The remaining notes are on the crystal's structure and ground state.", "r²SCAN binds trivalent Yb too weakly, by about 0.6 eV for each Yb atom beyond its usual error, and divalent YbCl₂ by 0.4, in our tests against measurement. It also puts Yb's filled 4f levels too high, which narrows the gap of a compound of divalent Yb or closes it.", "r²SCAN can give a metal moments that are too large, or that the real one lacks, and can choose the wrong order."], "caution": "Some of these results are doubtful; see the notes after them.", "structure": {"cell": {"a": 4.905, "c": 10.721}, "sites": [["Yb", "1a", 0, 0, 0], ["Yb", "2e", 0, 0, 0.3262], ["Ni", "3g", 0.5, 0, 0.5], ["Ni", "4h", "1/3", "2/3", 0.3197], ["Ni", "6i", 0.5, 0, 0.1334], ["B", "2c", "1/3", "2/3", 0]], "relaxed_in": "r²SCAN", "starting_structure": "a calculated one from the Materials Project"}, "values": {"sites": {"Yb1": {"Vzz_1e21_V_per_m2": null}, "Yb2": {"Vzz_1e21_V_per_m2": null}, "Ni1": {"Vzz_1e21_V_per_m2": -0.56, "asymmetry": 0.98, "isotope": "61Ni", "quadrupole_coupling_size_MHz": 2.19, "highest_NQR_line_MHz": 1.26}, "Ni2": {"Vzz_1e21_V_per_m2": -0.51, "asymmetry": 0.0, "isotope": "61Ni", "quadrupole_coupling_size_MHz": 1.98, "highest_NQR_line_MHz": 0.991}, "Ni3": {"Vzz_1e21_V_per_m2": -3.63, "asymmetry": 0.23, "isotope": "61Ni", "quadrupole_coupling_size_MHz": 14.2, "highest_NQR_line_MHz": 7.18}, "B": {"Vzz_1e21_V_per_m2": -0.66, "asymmetry": 0.0, "Vzz_axis": "along c", "isotope": "11B", "quadrupole_coupling_size_MHz": 0.649, "highest_NQR_line_MHz": 0.325}}}, "ground_state": {"method": "r²SCAN", "program": "our DFT code", "energy_above_hull_meV_per_atom": 6, "magnetic_order": "ferromagnetic", "kind_of_order_is_decided_in_this_method": false}, "notes_on_the_results": {"notes": ["In 10²¹ V/m², Vzz comes out as −0.01 (asymmetry 0.00) at Yb1 and −6.53 (asymmetry 0.00) at Yb2. That isn't given as a value, since the f shell may be partly filled, and this calculation can't be relied on for which of its orbitals are filled.", "By Löwdin's projections, B's p orbital along the axis of Vzz holds 1.00 electrons, and the two across it 0.88 each on average. These counts move charge from anions to cations, so they compare only between sites with like neighbours, and to about 0.03 electron. In our tests an imbalance of under 0.2 electron followed the gradient poorly.", "The gradient at Ni1, Ni2 and Ni3 is less sure than the known error says. In our repeats of gradients over 0.3 × 10²¹ V/m² that passed our other checks, our DFT code's and VASP's sizes differed by over a quarter at 17 of 48 sites of Ni and 12 of 44 of Ir, against 4% of all others.", "At Ni1, Ni2 and Ni3, a coarser mesh of k-points may change the gradient by up to a quarter, or by 0.04 × 10²¹ V/m² where it is small.", "Where the asymmetry is near 1, Vzz's sign and axis say little.", "The remaining notes are on the crystal's structure and ground state.", "The magnetic order is undecided, since the lowest states are too close to rank with confidence.", "A further run with spin–orbit coupling ended with markedly other moments than the ground state's, which may or may not be the coupling's doing."]}, "run_times": {"this_property": ["Our DFT code, r²SCAN single point with electric field gradients, with its SCF unconverged (18 atoms, 1,014 k-points, spin-polarised): 4.3 min on 16 vCPUs (AMD EPYC).", "Our DFT code, r²SCAN single point with electric field gradients (18 atoms, 1,014 k-points, spin-polarised): 1.7 min on 32 vCPUs (AMD EPYC).", "Our DFT code, r²SCAN single point with electric field gradients (18 atoms, 500 k-points, spin-polarised): 11 min on 16 vCPUs (AMD EPYC).", "Our DFT code, r²SCAN single point (18 atoms, 500 k-points, spin-polarised): 10 min on 16 vCPUs (AMD EPYC).", "Together these used 7.9 vCPU-hours."]}}